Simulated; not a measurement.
{"formula": "Ag2S", "space_group": "Cmcm", "property": "band gap", "method": {"name": "HSE06, without phonons or spin–orbit coupling, but for the values that name the coupling", "program": "dft", "known_error": "In our tests on 80 compounds of Cu or Ag, HSE06 missed the measured gap by 0.35 eV on average, and was usually too narrow."}, "notes": ["HSE06's band edges were sought on its k-mesh, at points where the ground state's bands lie at or near their edges, and where its own levels pointed to a narrower gap. So a place that symmetry doesn't fix is usually taken from those bands, and is only rough.", "Coordinates of k are in the reciprocal axes of the conventional cell."], "caution": "The crystal's structure or ground state is in some doubt; see the notes after the results.", "values": {"band_gap_eV": 2.09, "gap_type": "indirect", "valence_top_at": "zone-boundary point k = (0.5, 0.5, 0)", "conduction_bottom_at": "near k = (0, 0.09, 0)", "least_direct_gap_eV": 2.25, "least_direct_gap_at": "near k = (0, 0.07, 0)", "band_gap_with_spin_orbit_eV": 2.08}, "measured": ["Measured on Ag2S (P21/c): band gap 1.1 eV (approximate value).", "Measured on Ag2S (P21/c): band gap 1.0 eV (diffuse reflectance spectroscopy).", "Measured on Ag2S (P21/c): band gap 0.92 eV.", "Measured on Ag2S (α, acanthite, P21/c): band gap 0.9 eV (300 K, direct).", "Measured on Ag2S (α): band gap 1.0 eV (approximate).", "Measured on Ag2S (monoclinic phase I (distorted anti-PbCl2 type), P21/c): band gap 0.9 eV (synchrotron IR transmission)."], "structure": {"cell": {"a": 4.76, "b": 6.962, "c": 7.381}, "sites": [["Ag", "4a", 0, 0, 0], ["Ag", "4c", 0, 0.387, 0.25], ["S", "4c", 0, 0.7751, 0.25]], "relaxed_in": "r²SCAN", "starting_structure": "a calculated one from the Materials Project"}, "ground_state": {"method": "r²SCAN", "program": "dft", "energy_above_hull_meV_per_atom": 0, "band_gap_eV": 1.49, "magnetic_order": "none"}, "notes_on_the_results": {"notes": ["The gap with spin–orbit coupling is HSE06's, less the 0.01 eV that the coupling takes from the gap in r²SCAN on this structure.", "The remaining notes are on the crystal's structure and ground state.", "Only estimates put some other structures of this formula higher, so one may still be lower. They rest partly on a stored DFT result in the DFT code's r²SCAN+rVV10, shifted by a fit to the scale of the DFT code's r²SCAN, and partly on a structure that a learned potential relaxed, and DFT didn't."]}, "run_times": {"this_property": ["HSE06 single point with band energies (6 atoms, 144 k-points, bands at 6 k-points): 10 s on 16 vCPUs (AMD EPYC).", "r²SCAN+SOC single point with band energies (6 atoms, 96 k-points, with a search for the band edges over many further k-points): 9 s on 16 vCPUs (AMD EPYC).", "Together these used 5.1 vCPU-minutes.", "Of these, the runs added for a study of the band edges with spin–orbit coupling (methods run: r²SCAN+SOC) used 2.4 vCPU-minutes.", "A calculation may also rest on runs that weren't added for it."]}}